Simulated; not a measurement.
{"formula": "Cs3IrBr7", "space_group": "P4/mbm", "property": "Mössbauer parameters", "of": {"nucleus": "193Ir"}, "method": {"name": "r²SCAN+rVV10", "program": "dft", "known_error": "These runs use the DFT code's usual PAW data, as the ground state did."}, "notes": ["The hyperfine field rests on the calculated magnetic order, leaves out its orbital and dipolar parts, which can be as large, and isn't given as a value. It has hardly been tested at this nucleus, and may be several times off.", "Spin–orbit coupling is left out, which can move the gradients at and beside Ir. In our tests it moved some heavy elements' by next to nothing, and Bi's in Bi₂Se₃ by over half.", "The gradients are those of the magnetic state, whose order, uneven filling of the orbitals or slight distortion can give a site a gradient or an asymmetry that the structure's symmetry forbids.", "The gradient at Ir depends on how its open d shell is filled, which spin–orbit coupling, left out here, can change. In our tests on four salts of Fe with nearly degenerate d orbitals, the splittings were mostly 1.6 to 3 times too large.", "The remaining notes are on the crystal's structure and ground state.", "Without a U, the gap in r²SCAN+rVV10 of a compound with moments on an open d shell can be several times too narrow.", "The magnetic orders were compared without spin–orbit coupling, which is strong on Ir, and can change which is lowest.", "r²SCAN+rVV10 can choose the wrong magnetic order, or give one to a crystal that really has none."], "values": {"sites": {"Ir": {"isomer_shift_mm_per_s": -1.18, "quadrupole_splitting_mm_per_s": -5.91, "Vzz_1e21_V_per_m2": -38.3, "asymmetry": 0.01, "Vzz_axis": "at right angles to c (towards a neighbouring Br)", "contact_hyperfine_field_T": null}}}, "structure": {"cell": {"a": 10.367, "c": 7.361}, "sites": [["Cs", "2a", 0, 0, 0], ["Cs", "4h", 0.1776, 0.6776, 0.5], ["Ir", "2d", 0, 0.5, 0], ["Br", "2b", 0, 0, 0.5], ["Br", "4g", 0.1708, 0.6708, 0], ["Br", "8k", 0.3813, 0.8813, 0.2364]], "relaxed_in": "r²SCAN+rVV10", "starting_structure": "a calculated one from the Alexandria database"}, "ground_state": {"method": "r²SCAN+rVV10", "program": "dft", "energy_above_hull_meV_per_atom": 45, "magnetic_order": "antiferromagnetic"}, "notes_on_the_results": {"notes": ["The parameters are for atoms at rest. Velocities are for the γ ray of 73 keV. The splitting has the sign of eQVzz, for the ground level's tabulated quadrupole moment Q of +751 mb (Stone, IAEA, INDC(NDS)-0833, 2021).", "At Ir the calculation gives a contact hyperfine field of size 21.4 T.", "By Löwdin's projections in the DFT code, Ir's d orbitals hold 7.56 electrons, and dxy + dx²−y² − (dxz + dyz)/2 − dz² is −0.54, with z along the axis of Vzz. These counts move charge from anions to cations, so they compare only between sites with like neighbours, and to about 0.03 electron. A positive imbalance makes Vzz more positive, but uneven p orbitals, which aren't counted, often outweigh it.", "The isomer shift is against Ir metal, from the density at the nucleus by a straight line that is fitted to the measured shifts of 7 sites. So few sites make the known error itself unsure, and five of them are complex ions, which we calculated in salts of our own choice.", "The remaining notes are on the crystal's structure and ground state.", "We don't give the band gap with spin–orbit coupling, which is in doubt."]}, "run_times": {"this_property": ["r²SCAN+rVV10 single point with electric field gradients (44 atoms, 64 k-points, spin-polarised): 96 s on 16 vCPUs (Intel Xeon).", "r²SCAN+rVV10 single point (44 atoms, 64 k-points, spin-polarised): 7.5 min on 16 vCPUs (Intel Xeon).", "Together these used 2.4 vCPU-hours."]}}